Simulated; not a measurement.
{"formula": "CuZnP2O7", "space_group": "C2", "property": "electronic permittivity and Born charges", "method": {"name": "HSE06 perturbation theory, with the ions held, on the structure from r²SCAN, in its magnetic order", "program": "dft", "known_error": "In our tests of HSE06 on 15 magnetic insulators, beside four in which it gave no value or didn't finish, the electronic permittivity was typically 6% from the measured one, and no crystal's mean error was much over 10%, except in two compounds of Eu, whose values were 20 and 51% too high."}, "notes": ["The indices and the reflectance, at normal incidence, hold well below the gap and above the vibrations, and the polarisability is by Clausius and Mossotti's relation. A single permittivity is a mean over directions, and the single index and the reflectance follow from the mean electronic permittivity. The principal indices are listed lowest first, and the birefringence is their spread.", "Tensors have x along a and y in the plane of a and b, and a Born tensor is that of the atom at its site's listed position, with a row for each direction of the field. An element's sites are numbered in the structure's order.", "The structure's stability wasn't tested in HSE06.", "The remaining notes are on the crystal's structure and ground state.", "r²SCAN can choose the wrong magnetic order, or give one to a crystal that really has none."], "caution": "Some of these results are doubtful; see the notes after them.", "structure": {"cell": {"a": 6.716, "b": 8.197, "c": 4.542, "beta": 107.5}, "sites": [["Cu", "2a", 0, 0, 0], ["Zn", "2a", 0, 0.6211, 0], ["P", "4c", 0.2077, 0.3075, 0.4075], ["O", "2b", 0, 0.2934, 0.5], ["O", "4c", 0.1181, 0.8123, 0.2824], ["O", "4c", 0.2175, 0.1541, 0.2217], ["O", "4c", 0.207, 0.4616, 0.227]], "relaxed_in": "r²SCAN", "starting_structure": "a calculated one from the Materials Project"}, "values": {"electronic_permittivity": 3.04, "refractive_index": 1.74, "principal_refractive_indices": [1.696, 1.766, 1.77], "birefringence": 0.074, "reflectance_below_the_gap": 0.074, "electronic_polarisability_Å3_per_formula_unit": 11.5, "electronic_permittivity_tensor": [[2.96, 0, 0.11], [0, 3.13, 0], [0.11, 0, 3.04]], "born_charges_e": [{"site": "Cu", "mean": 2.32, "tensor": [[2.12, 0, 0.22], [0, 2.57, 0], [0.28, 0, 2.29]]}, {"site": "Zn", "mean": 2.43, "tensor": [[2.38, 0, 0.13], [0, 2.64, 0], [0.19, 0, 2.28]]}, {"site": "P", "mean": 3.97, "tensor": [[4.1, 0.21, 0.04], [0.05, 3.74, 0.21], [-0.12, 0.03, 4.08]]}, {"site": "O1", "mean": -2.04, "tensor": [[-3.89, 0, 0.81], [0, -0.98, 0], [0.77, 0, -1.26]]}, {"site": "O2", "mean": -1.84, "tensor": [[-1.51, 0.03, -0.7], [0.09, -1.56, 0.21], [-0.62, 0.13, -2.45]]}, {"site": "O3", "mean": -1.76, "tensor": [[-1.48, -0.05, 0.03], [-0.02, -2.17, -0.76], [0.09, -0.79, -1.64]]}, {"site": "O4", "mean": -1.72, "tensor": [[-1.41, -0.07, 0.05], [0, -2.13, 0.59], [0.04, 0.69, -1.63]]}]}, "ground_state": {"method": "r²SCAN", "program": "dft", "energy_above_hull_meV_per_atom": 15, "magnetic_order": "antiferromagnetic"}, "notes_on_the_results": {"notes": ["Where the gap without exact exchange is narrow or closed, as it is here, HSE06's electronic permittivity can be far off.", "The remaining notes are on the crystal's structure and ground state.", "In a separate calculation of its elastic constants at 0 K, a strain lowered the structure's energy, so it came out mechanically unstable. These values are for it undistorted.", "The crystal lies 15 meV per atom above another structure of this formula, one from the Materials Project in space group P-1.", "Without a U, the gap in r²SCAN of a compound with moments on an open d shell can be several times too narrow."]}, "run_times": {"this_property": ["HSE06 single point (22 atoms, 20 k-points, spin-polarised): 35 s on 16 vCPUs (AMD EPYC).", "HSE06 DFPT permittivity and Born charges with their ground state (22 atoms, 20 k-points, further k-points of its own for the field's response, spin-polarised): 2.7 min on 32 vCPUs (AMD EPYC).", "Together these used 95 vCPU-minutes."]}}